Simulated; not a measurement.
{"formula": "MgCrNi6", "space_group": "P4/mmm", "property": "electric field gradients and quadrupole couplings", "method": {"name": "r²SCAN", "program": "our DFT code", "known_error": "In our tests on 74 crystals, none a known magnet or with a U, 83 quadrupole couplings lay typically 10% from the measured ones, but small ones can be far off, and in four salts with nearly degenerate d orbitals Fe's Mössbauer splittings were mostly 1.6 to 3 times too large."}, "notes": ["The gradients are for atoms at rest. Vzz is the tensor's principal value of largest size. A coupling is the size of eQVzz/h, for the isotope's tabulated quadrupole moment Q (Stone, IAEA, INDC(NDS)-0833, 2021). A site's number counts its element's sites in the structure's order.", "The gradients are those of the magnetic state, whose order, uneven filling of the orbitals or slight distortion can give a site a gradient or an asymmetry that the structure's symmetry forbids. Where it makes a site's atoms differ, the largest is given. An NQR line leaves out the hyperfine field of that order, which would split it.", "The remaining notes are on the crystal's structure and ground state.", "r²SCAN puts the magnetic metals Cr, Fe and Co too low in energy beside many of their compounds, so one that has been made can seem unstable, most of all where that element is among its competing phases.", "r²SCAN can give a metal moments that are too large, or that the real one lacks, and can choose the wrong order."], "caution": "Some of these results are doubtful; see the notes after them.", "values": {"sites": {"Mg": {"Vzz_1e21_V_per_m2": 0.12, "asymmetry": 0.0, "Vzz_axis": "along c", "isotope": "25Mg", "quadrupole_coupling_size_MHz": 0.576, "highest_NQR_line_MHz": 0.173}, "Cr": {"Vzz_1e21_V_per_m2": 0.34, "asymmetry": 0.0, "isotope": "53Cr", "quadrupole_coupling_size_MHz": 1.22, "highest_NQR_line_MHz": 0.608}, "Ni1": {"Vzz_1e21_V_per_m2": 1.25, "asymmetry": 0.0, "isotope": "61Ni", "quadrupole_coupling_size_MHz": 4.9, "highest_NQR_line_MHz": 2.45}, "Ni2": {"Vzz_1e21_V_per_m2": -2.5, "asymmetry": 0.0, "isotope": "61Ni", "quadrupole_coupling_size_MHz": 9.79, "highest_NQR_line_MHz": 4.9}, "Ni3": {"Vzz_1e21_V_per_m2": -1.67, "asymmetry": 0.19, "isotope": "61Ni", "quadrupole_coupling_size_MHz": 6.56, "highest_NQR_line_MHz": 3.3}}}, "structure": {"cell": {"a": 3.558, "c": 7.124}, "sites": [["Mg", "1a", 0, 0, 0], ["Cr", "1b", 0, 0, 0.5], ["Ni", "1c", 0.5, 0.5, 0], ["Ni", "1d", 0.5, 0.5, 0.5], ["Ni", "4i", 0, 0.5, 0.259]], "relaxed_in": "r²SCAN", "starting_structure": "a calculated one, made by putting other elements into a structure from the Materials Project or the Crystallography Open Database and relaxing it with the learned potential PET-OMat"}, "ground_state": {"method": "r²SCAN", "program": "our DFT code", "energy_above_hull_meV_per_atom": 48, "magnetic_order": "ferrimagnetic"}, "notes_on_the_results": {"notes": ["The gradient at Ni1, Ni2 and Ni3 is less sure than the known error says. In our repeats of gradients over 0.3 × 10²¹ V/m² that passed our other checks, our DFT code's and VASP's sizes differed by over a quarter at 17 of 48 sites of Ni and 12 of 44 of Ir, against 4% of all others.", "At Cr, Ni1, Ni2 and Ni3, a coarser mesh of k-points may change the gradient by up to a quarter, or by 0.04 × 10²¹ V/m² where it is small."]}, "run_times": {"this_property": ["Our DFT code, r²SCAN single point with electric field gradients, 2 runs (8 atoms, spin-polarised): 46 s (1,944 k-points) and 93 s (4,096 k-points) on 16 vCPUs (AMD EPYC)."]}}